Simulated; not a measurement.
{"formula": "C6H6ClNO2", "space_group": "P2_1/m", "property": "band gap", "method": {"name": "HSE06, without phonons or spin–orbit coupling, but for the values that name the coupling", "program": "dft", "known_error": ""}, "notes": ["Coordinates of k are in the reciprocal axes of the conventional cell."], "structure": {"cell": {"a": 7.116, "b": 6.402, "c": 7.456, "beta": 99.59}, "sites": [["C", "2e", 0.0273, 0.25, 0.2631], ["C", "2e", 0.6359, 0.25, 0.2161], ["C", "2e", 0.6415, 0.25, 0.552], ["C", "2e", 0.7387, 0.25, 0.3907], ["C", "2e", 0.9181, 0.25, 0.0917], ["C", "2e", 0.9373, 0.25, 0.4145], ["H", "2e", 0.1809, 0.25, 0.277], ["H", "2e", 0.3987, 0.25, 0.6308], ["H", "2e", 0.4822, 0.25, 0.183], ["H", "2e", 0.6495, 0.25, 0.9455], ["H", "2e", 0.9777, 0.25, 0.9671], ["H", "2e", 1.0186, 0.25, 0.5517], ["O", "2e", 0.4538, 0.25, 0.5121], ["O", "2e", 0.7314, 0.25, 0.7063], ["N", "2e", 0.7279, 0.25, 0.0746], ["Cl", "2e", 0.2933, 0.25, 0.8457]], "relaxed_in": "r²SCAN+rVV10", "starting_structure": "a measured one from the Crystallography Open Database"}, "values": {"band_gap_eV": 3.69, "gap_type": "indirect", "valence_top_at": "Γ", "conduction_bottom_at": "zone-boundary point k = (0.5, 0, 0)", "least_direct_gap_eV": 3.72, "least_direct_gap_at": "zone-boundary point k = (0.5, 0, 0)", "band_gap_with_spin_orbit_eV": 3.68}, "ground_state": {"method": "r²SCAN+rVV10", "program": "dft", "energy_above_hull_meV_per_atom": 196, "band_gap_eV": 2.75, "magnetic_order": "none"}, "notes_on_the_results": {"notes": ["The gap with spin–orbit coupling is HSE06's, less the 0.01 eV that the coupling takes from the gap in r²SCAN on this structure.", "The remaining notes are on the crystal's structure and ground state.", "Its volume ends 5% smaller than in the measured structure from which it began. The calculation leaves out thermal and zero-point expansion."]}, "run_times": {"this_property": ["HSE06 single point with band energies (32 atoms, 30 k-points, bands at 6 k-points): 21 s on 16 vCPUs (AMD EPYC).", "r²SCAN single point (32 atoms, 30 k-points): 9 s on 4 vCPUs (AMD EPYC).", "r²SCAN single point (32 atoms, 120 k-points): 11 s on 16 vCPUs (AMD EPYC).", "r²SCAN single point with band energies, 3 runs (32 atoms, 30 k-points): from 7 s (bands at 21 k-points) to 13 s (bands at 89 k-points) on 16 vCPUs, summing to 30 s.", "r²SCAN+SOC single point with band energies (32 atoms, 30 k-points, with a search for the band edges over many further k-points): 14 s on 16 vCPUs (AMD EPYC).", "Together these used 21 vCPU-minutes.", "Of these, the runs added for a study of the band edges with spin–orbit coupling (methods run: r²SCAN, r²SCAN+SOC) used 15 vCPU-minutes.", "A calculation may also rest on runs that weren't added for it."]}}